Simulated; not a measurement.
{"formula": "Y4Zr3O12", "space_group": "P-1", "property": "large polarons", "method": {"name": "r²SCAN, by Fröhlich's model and Feynman's solution of it, from the band masses, the Born charges and the vibrations at Γ", "program": "dft", "known_error": "In our tests on six simple semiconductors and halides, the electrons' coupling lay within 20% of the value that follows from measurements in five (listed by Devreese, arXiv:cond-mat/0004497) and was half of it in CuCl (whose measured phonon we took from memory), and holes, edges of d or f bands and compounds of Pb, Bi or Po weren't tested."}, "notes": ["Masses are in electron masses, at the polar phonons' energy from each band edge, and α is the Fröhlich coupling. The model leaves out short-range forces, which can trap a carrier whatever its α.", "Here k is in the reciprocal vectors of the cell that is given.", "The remaining notes are on the crystal's structure and ground state.", "The gap in r²SCAN is typically 20 to 30% too narrow, by our tests."], "structure": {"cell": {"a": 6.318, "b": 6.37, "c": 6.552, "alpha": 99.88, "beta": 98.48, "gamma": 99.61}, "sites": [["Y", "2i", 0.3027, 0.1345, 0.6097], ["Y", "2i", 0.3871, 0.6996, 0.8659], ["Zr", "1a", 0, 0, 0], ["Zr", "2i", 0.1518, 0.6025, 0.3301], ["O", "2i", 0.0224, 0.6787, 0.8824], ["O", "2i", 0.0787, 0.9126, 0.3046], ["O", "2i", 0.1716, 0.4303, 0.5747], ["O", "2i", 0.3138, 0.0662, 0.9406], ["O", "2i", 0.4113, 0.8115, 0.5656], ["O", "2i", 0.4137, 0.5837, 0.1795]], "relaxed_in": "r²SCAN", "starting_structure": "a calculated one from the Materials Project"}, "values": {"electron_frohlich_coupling": 3.45, "electron_polaron_binding_meV": 272, "electron_polaron_mass_m_e": 4.5, "hole_frohlich_coupling": 4.41, "hole_polaron_binding_meV": 353, "hole_polaron_mass_m_e": null, "mean_longitudinal_polar_phonon_meV": 75}, "ground_state": {"method": "r²SCAN", "program": "dft", "energy_above_hull_meV_per_atom": 0, "magnetic_order": "none"}, "notes_on_the_results": {"notes": ["ε∞ is 4.21 and ε₀ is 18.9, and 1/ε∞ − 1/ε₀, as a mean over directions, is 0.185. The longitudinal polar modes that screen most lie between 61 and 88 meV.", "Electrons, at the zone-boundary point k = (0.5, 0, 0): the conductivity mass is 1.9, and α uses ⟨√m⟩² = 1.9. Summed over the polar modes, α is 3.45, and with a mean phonon of 75 meV the length √(ħ/2mω) is 5.2 Å. The polaron is bound by 272 meV, and its mass is 4.5. With the band's anisotropy, the coupling adds to the polaron's mass, to first order, as α = 3.93 would in a round band. By direction and band, the masses run from about 1.1 to 5.6 or more, so one mass stands for them only roughly. So heavy a carrier, with so short a length, may really be a small polaron, which this model doesn't describe. Another valley at the zone-boundary point k = (0.5, −0.5, 0.5), 0.13 eV further from the gap, is left out.", "Holes, at a point near k = (0.04, 0.36, −0.3): the conductivity mass is 3.5, and α uses ⟨√m⟩² = 3.1. Summed over the polar modes, α is 4.41, and with a mean phonon of 75 meV the length √(ħ/2mω) is 4.1 Å. The polaron is bound by 353 meV, and its mass is 13. With the band's anisotropy, the coupling adds to the polaron's mass, to first order, as α = 5.37 would in a round band. By direction and band, the masses run from about 1.4 to 9.4 or more, so one mass stands for them only roughly. So heavy a carrier, with so short a length, may really be a small polaron, which this model doesn't describe. Many carriers would lie further from the edge than the band was followed, so the conductivity mass and the polaron's mass are rough. The band is no ellipsoid, and by a rough estimate its warping could change the polaron's mass by over a fifth. So the polaron's mass counts as no value. Another valley at a point near k = (0.48, −0.33, 0.14), 0.06 eV further from the gap, is left out.", "Each band within 0.12 eV of an edge is calculated out to 0.4 Å⁻¹ from it, and interpolated smoothly between the calculated directions. The conductivity mass is from the carriers' mean squared speed in those bands, by Boltzmann's weights. Their kT is set to two fifths of the phonons' energy, so that a parabolic band's current would be carried at that energy.", "For the coupling and the range of masses, a band is taken as a parabola in each direction, which understates α and the polaron's mass where it flattens further out. Where it doesn't reach the phonons' energy, the parabola is fitted where it comes nearest to that, and is rough. In the coupling, a split-off band counts by its Boltzmann factor at 300 K, or is left out if it's over 0.04 eV away and flat in some direction. A polaron's mass is the conductivity mass times the factor that Feynman's whole solution gives for the ellipsoid that best fits its band."]}, "run_times": {"this_property": ["r²SCAN DFPT Γ-point phonons, permittivity and Born charges with their ground state (19 atoms, 48 k-points, 4×4×4 k-mesh for the field's response in a reduced basis): 25 min on 16 vCPUs (AMD EPYC).", "r²SCAN single point with band energies, 5 runs (19 atoms, 48 k-points): from 5 s (bands at 36 k-points) to 35 s (bands at 393 k-points) on 16 vCPUs (AMD EPYC), summing to 83 s.", "r²SCAN single point with band energies, 14 runs (19 atoms, 48 k-points): from 9 s (bands at 7 k-points) to 3.4 min (bands at 393 k-points) on 4 vCPUs, summing to 8.4 min.", "Together these used 7.5 vCPU-hours."]}}